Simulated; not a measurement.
{"property": "hyperfine couplings of a paramagnetic defect, as ESR and ENDOR would see them", "host": "β-Ga₂O₃", "formula": "Ga2O3", "defect": "Hf on a site of Ga next to a vacancy of Ga", "symbol": "Hf_Ga–v_Ga", "charge": -1, "spin_S": "1/2", "lies_on": "site 1 of Ga's 2 kinds (4 O at a mean 1.84 Å in the crystal) and site 1 of Ga's 2 kinds (4 O at a mean 1.84 Å in the crystal)", "method": "Every coupling is calculated by DFT, and not measured, in the plane-wave PAW program VASP 6.6.1 (a patched build), with the tensors as in Szász, Hornos, Marsman and Gali (Phys. Rev. B 88, 075202). Each is under its method's name: the screened hybrid HSE06; DD-PBE0, an unscreened hybrid with a share of 1/ε∞ = 0.265 of exact exchange (with ε∞ from r²SCAN in our DFT code); the meta-GGA r²SCAN; or the GGA PBEsol. With less exact exchange a trapped carrier tends to spread further. The cell has 170 sites, on r²SCAN's lattice from our DFT code, with the Γ point alone, a cutoff of 405 eV and the PAW files Ga_d_GW, Hf_sv and O. The starting structure and the spin came from an earlier search over sites, shapes and spins, in r²SCAN and HSE06 in our DFT code. HSE06 relaxed it at that spin, aiming at forces under 0.05 eV/Å. Each method was then made self-consistent at that one structure and spin, from HSE06's orbitals. The contact term includes VASP's perturbative term for the core's polarisation at O, which VASP finds with a GGA's potential in every method. It leaves out the frozen core's polarisation at Ga and Hf. No quadrupole coupling is given for Hf, as the field gradient there depends too much on the PAW file or on spin–orbit coupling. The calculation is scalar-relativistic, with no spin–orbit coupling, and so has no g shift and no orbital term. It has no vibrations either. Nuclear spins, moments and abundances are from EasySpin's table, after Stone (IAEA INDC(NDS)-0658 and 0650).", "lab_check": "For nuclei other than transition-metal guests' own, the method passed its check against 73 measured couplings of 45 centres: HSE06's median error in a coupling's size was 7%, with 65 within 30%. DD-PBE0's was 7%, r²SCAN's 10% and PBEsol's 19%. HSE06's median error in 16 measured quadrupole couplings' sizes was 8%, and 58 of 71 centres had the point group of their source's model. Signs weren't checked, and many of the measured values were read from abstracts or from others' tables. Another 8 measured centres have no finished calculation.", "known_error": "In tests in HSE06 on a few centres, the largest coupling of the atom with the most spin changed by up to 7% in a cell twice as large (5 centres, in SiC, AlN, Si₃N₄ and HfO₂), by up to 3% with a higher cutoff and finer grids (9 centres), and by under 1% when relaxed further (10). In the first two of those tests, weaker couplings changed by up to 11% and 6%. All of those were at the Γ point. For five more centres in smaller cells of InGaZnO₄, In₂O₃ and ZnO, three of them at a mean-value point, the higher cutoff and finer grids changed none by over 4%. In narrower gaps the spin reaches further, and the errors are larger: for Se⁺ in Si, in PBEsol, 512 sites on a mesh changed the nearest Si's coupling by about 20%, and a weaker one by over a factor of two. Each PAW file was tested on a few small radicals or free ions, against all-electron X2C in PySCF in the same functional, with the coupling's operator by our own code. Each isotope below has VASP's error in a for the worst test with s-like spin, and for the worst with pure p or d spin, whose a comes from polarisation alone, where there was such a test. Those errors are percentages of the all-electron HSE06 value, and a positive one lies on the side away from zero. With p or d spin, much of r²SCAN's and PBEsol's difference from HSE06 in a is this error in the core's treatment, so b and the atoms' spins compare the functionals more fairly. The field gradients weren't tested in that way. Quadrupole couplings of B, Zn, Ga, Ge and In may be somewhat off. Searching 61 defects again, with three times the random moves, found a lower state at 7 of their 183 stable charges (4%).", "definitions": "Couplings are for H = S·A·I, with the state's whole spin S, and include the sign of the isotope's magnetic moment. The isotropic part a is the contact term. The axial part b is half of the dipolar principal value of largest size, so an axial tensor has a + 2b along its axis and a − b across it. At g = 2, 28.0 MHz splits a line by 1 mT. Vzz is the electric field gradient's principal value of largest size, and η is |Vxx − Vyy|/|Vzz|. In the methods other than HSE06, b and Vzz are from the principal values whose axes lie nearest to HSE06's. An atom's spin is the net spin, in electrons, of all the space that is nearer to it than to any other atom, so a vacancy's is shared among its neighbours. The parts by angular momentum are those within its PAW sphere, which misses much of a diffuse orbital and can take in some of a neighbour's. Places are in Å from the defect's middle. They and the axes are in the Cartesian frame of the primitive cell below. A small v is a vacancy.", "notes": ["In the search this charge was never the lowest, at any Fermi level in the gap, so it would be seen only out of equilibrium, as after light or irradiation."], "structure_in_HSE06": {"in_words": "One Hf lies between the sites, with 6 O at 2.04 to 2.08 Å. A 4-fold site of Ga is empty, 1.86 Å from the Hf. A 4-fold site of Ga is empty, 1.75 Å from the Hf. The two empty sites are 3.61 Å apart.", "atoms_as_element_x_y_z_spin": ["Hf 0.01 0.00 0.04 0.00", "O 0.38 1.49 -1.36 0.01", "O 0.38 -1.49 -1.35 0.01", "O 1.23 -0.03 3.45 0.00", "O -1.19 0.01 -3.51 0.93", "O -0.41 -1.54 1.31 0.00", "O -0.41 1.54 1.31 0.00", "O -2.05 0.00 -0.23 0.00", "O 2.05 0.00 0.20 0.00"]}, "spin_on_all_atoms_by_element": {"HSE06": {"Ga": -0.02, "Hf": 0.0, "O": 1.02}, "DD-PBE0": {"Ga": -0.02, "Hf": 0.0, "O": 1.02}, "r²SCAN": {"Ga": -0.02, "Hf": 0.0, "O": 1.02}, "PBEsol": {"Ga": -0.02, "Hf": 0.0, "O": 1.02}}, "isotopes": {"¹⁷⁷Hf": {"I": "7/2", "γ/2π_MHz/T": 1.728, "Q_barn": 3.37, "natural_abundance_percent": 18.6, "tests_on_radicals": {"with pure d spin": "none", "with s-like spin": {"all_electron_a_in_HSE06_MHz": 511, "VASP's_error_percent": {"HSE06": 10, "r²SCAN": 10, "PBEsol": 12}}, "VASP's_error_in_b_in_HSE06_percent": -7}}, "¹⁷O": {"I": "5/2", "γ/2π_MHz/T": -5.774, "Q_barn": -0.0256, "natural_abundance_percent": 0.038, "tests_on_radicals": {"with s-like spin": {"all_electron_a_in_HSE06_MHz": -275, "VASP's_error_percent": {"HSE06": 3, "r²SCAN": 15, "PBEsol": 6}}, "with pure p spin": {"all_electron_a_in_HSE06_MHz": -58.8, "VASP's_error_percent": {"HSE06": 5, "r²SCAN": 69, "PBEsol": 19}}, "VASP's_error_in_b_in_HSE06_percent": 2}}, "⁶⁹Ga": {"I": "3/2", "γ/2π_MHz/T": 10.248, "Q_barn": 0.171, "natural_abundance_percent": 60.108, "tests_on_radicals": {"with s-like spin": {"all_electron_a_in_HSE06_MHz": 1783, "VASP's_error_percent": {"HSE06": -1, "r²SCAN": -3, "PBEsol": 0}}, "with pure p spin": {"all_electron_a_in_HSE06_MHz": -310, "VASP's_error_percent": {"HSE06": 22, "r²SCAN": 31, "PBEsol": 5}}, "VASP's_error_in_b_in_HSE06_percent": -2}}}, "about_the_shells": "No symmetry was imposed on the runs. The approximate point group has those of the crystal's operations that keep the nearby atoms within 0.07 Å (0.2 Å in a flexible network, if its bonds match), and the main spins and their couplings within 15%, in HSE06 or on a mesh if one was run. Spins and tensors are averaged over it, since the supercell and its k-point often have less symmetry than the defect. Where they split like nuclei by more than that, the group found is too low. A shell is the nuclei of one element that lie about as far from the defect's middle and whose principal values match within about 5% of the largest, by symmetry or by chance. Its values are their mean, and its place, neighbours and axis are those of one of them. Only the defect's own atoms, those with the most spin and the most strongly coupled are given, and none that lies nearly as close to the defect's image in the next cell. The values are for one frozen structure, whose spin can be gathered on fewer atoms than ESR finds. A real centre that hops or tunnels between like distortions shows their average, and one on another of the host's sites may differ.", "approximate_point_group": "Cs", "shells": [{"nucleus": "¹⁷⁷Hf", "count": 1, "role": "the defect's own", "place_Å": "0.01 0.00 0.04", "from_the_nearest_atom_with_the_most_spin_Å": 3.74, "neighbours": "6 O at 2.04 to 2.08 Å", "spin_on_each_atom": {"HSE06": 0.0, "DD-PBE0": 0.0, "r²SCAN": 0.0, "PBEsol": -0.001}, "isotropic_a_MHz": {"HSE06": -0.4, "DD-PBE0": -0.38, "r²SCAN": -0.49, "PBEsol": -0.83}, "axial_b_MHz": {"HSE06": 0.06, "DD-PBE0": 0.06, "r²SCAN": 0.07, "PBEsol": 0.08}, "principal_values_in_HSE06_MHz": [-0.47, -0.45, -0.28], "axis_of_b_in_HSE06": "0.43 0.00 0.90"}, {"nucleus": "¹⁷O", "count": 1, "role": "the one with the most spin in HSE06", "place_Å": "-1.19 0.01 -3.51", "neighbours": "2 Ga at 1.98 to 1.99 Å", "spin_on_each_atom": {"HSE06": 0.934, "DD-PBE0": 0.938, "r²SCAN": 0.896, "PBEsol": 0.74}, "spin_in_its_sphere_in_HSE06": {"s": 0.013, "p": 0.734}, "isotropic_a_MHz": {"HSE06": -45.8, "DD-PBE0": -47.2, "r²SCAN": -102, "PBEsol": -23.8}, "core's_part_of_a_in_HSE06_MHz": 116, "axial_b_MHz": {"HSE06": -135, "DD-PBE0": -136, "r²SCAN": -131, "PBEsol": -106}, "principal_values_in_HSE06_MHz": [-316, 90.8, 88.2], "axis_of_b_in_HSE06": "0.86 0.00 0.50", "quadrupole_coupling_eQVzz/h_MHz": {"HSE06": -14.7, "DD-PBE0": -14.8, "r²SCAN": -14.0, "PBEsol": -10.3}, "η_in_HSE06": 0.3}, {"nucleus": "⁶⁹Ga", "count": 2, "place_Å": "-0.80 -1.56 -4.66", "from_the_nearest_atom_with_the_most_spin_Å": 1.99, "neighbours": "6 O at 1.93 to 2.11 Å", "spin_on_each_atom": {"HSE06": -0.007, "DD-PBE0": -0.007, "r²SCAN": -0.008, "PBEsol": -0.006}, "spin_in_its_sphere_in_HSE06": {"s": -0.005, "p": -0.008, "d": 0.001}, "isotropic_a_MHz": {"HSE06": -83.7, "DD-PBE0": -83.1, "r²SCAN": -88.2, "PBEsol": -90.3}, "axial_b_MHz": {"HSE06": -0.75, "DD-PBE0": -0.78, "r²SCAN": -0.92, "PBEsol": -0.49}, "principal_values_in_HSE06_MHz": [-85.2, -83.1, -82.8], "axis_of_b_in_HSE06": "-0.03 0.77 0.63", "quadrupole_coupling_eQVzz/h_MHz": {"HSE06": 10.7, "DD-PBE0": 10.8, "r²SCAN": 10.2, "PBEsol": 10.4}, "η_in_HSE06": 0.25}, {"nucleus": "¹⁷O", "count": 2, "place_Å": "-2.68 -1.45 -5.27", "from_the_nearest_atom_with_the_most_spin_Å": 2.73, "neighbours": "3 Ga at 1.86 to 2.04 Å", "spin_on_each_atom": {"HSE06": 0.026, "DD-PBE0": 0.025, "r²SCAN": 0.035, "PBEsol": 0.043}, "spin_in_its_sphere_in_HSE06": {"s": 0.001, "p": 0.024}, "isotropic_a_MHz": {"HSE06": -3.35, "DD-PBE0": -3.49, "r²SCAN": -4.54, "PBEsol": -1.04}, "core's_part_of_a_in_HSE06_MHz": 4.02, "axial_b_MHz": {"HSE06": -5.1, "DD-PBE0": -4.96, "r²SCAN": -6.52, "PBEsol": -7.38}, "principal_values_in_HSE06_MHz": [-13.6, 1.81, 1.69], "axis_of_b_in_HSE06": "0.48 0.54 0.70", "quadrupole_coupling_eQVzz/h_MHz": {"HSE06": -2.5, "DD-PBE0": -2.5, "r²SCAN": -2.34, "PBEsol": -2.37}, "η_in_HSE06": 0.44}, {"nucleus": "⁶⁹Ga", "count": 1, "place_Å": "0.70 0.01 -7.34", "from_the_nearest_atom_with_the_most_spin_Å": 4.28, "neighbours": "4 O at 1.83 to 1.86 Å", "spin_on_each_atom": {"HSE06": 0.0, "DD-PBE0": 0.0, "r²SCAN": 0.0, "PBEsol": -0.001}, "isotropic_a_MHz": {"HSE06": -4.45, "DD-PBE0": -4.28, "r²SCAN": -6.11, "PBEsol": -7.12}, "axial_b_MHz": {"HSE06": 0.3, "DD-PBE0": 0.29, "r²SCAN": 0.32, "PBEsol": 0.28}, "principal_values_in_HSE06_MHz": [-4.8, -4.68, -3.85], "axis_of_b_in_HSE06": "-0.39 0.00 0.92", "quadrupole_coupling_eQVzz/h_MHz": {"HSE06": 15.5, "DD-PBE0": 15.5, "r²SCAN": 15.0, "PBEsol": 14.7}, "η_in_HSE06": 0.86}, {"nucleus": "⁶⁹Ga", "count": 2, "place_Å": "-4.04 -1.52 -4.00", "from_the_nearest_atom_with_the_most_spin_Å": 3.27, "neighbours": "4 O at 1.83 to 1.86 Å", "spin_on_each_atom": {"HSE06": -0.001, "DD-PBE0": -0.001, "r²SCAN": -0.001, "PBEsol": -0.001}, "isotropic_a_MHz": {"HSE06": -3.51, "DD-PBE0": -3.45, "r²SCAN": -4.28, "PBEsol": -4.95}, "axial_b_MHz": {"HSE06": 0.4, "DD-PBE0": 0.4, "r²SCAN": 0.4, "PBEsol": 0.38}, "principal_values_in_HSE06_MHz": [-4.04, -3.79, -2.71], "axis_of_b_in_HSE06": "0.83 0.49 0.26", "quadrupole_coupling_eQVzz/h_MHz": {"HSE06": 13.7, "DD-PBE0": 13.7, "r²SCAN": 13.5, "PBEsol": 13.6}, "η_in_HSE06": 0.69}], "agreement_between_methods": {"about": "Each is against HSE06. The overlap is 1 − Σ|s − s′|/Σ(|s| + |s′|) over all atoms, and is 1 where their spins are the same. The counts and the mean are over the shells above that have a principal value of 5 MHz or more in HSE06, and the mean is of the changes' sizes, in the principal value whose axis lies nearest to that of HSE06's largest. DD-PBE0 has nearly HSE06's share of exact exchange in this host, so their agreement is little test.", "DD-PBE0": {"overlap_of_the_atoms'_spins": 1.0, "shells_with_the_same_sign_of_a": "3 of 3", "same_strongest_shell": true, "mean_change_in_the_largest_principal_value_percent": 1}, "r²SCAN": {"overlap_of_the_atoms'_spins": 0.96, "shells_with_the_same_sign_of_a": "3 of 3", "same_strongest_shell": true, "mean_change_in_the_largest_principal_value_percent": 17}, "PBEsol": {"overlap_of_the_atoms'_spins": 0.81, "shells_with_the_same_sign_of_a": "3 of 3", "same_strongest_shell": true, "mean_change_in_the_largest_principal_value_percent": 16}}, "host_crystal": {"space_group": "C2/m", "primitive_cell_Å": ["0.0000 3.0398 0.0000", "-1.3888 0.0000 5.6410", "6.1283 -1.5199 0.0022"], "supercell_matrix": [[-2, -2, -1], [-4, 1, 0], [1, -1, -2]], "nearest_image_Å": 12.6}, "run_times": ["a rough start in PBEsol or PBEsol+U, an HSE06 relaxation, and the couplings in HSE06 and then in the three other methods, in VASP (169 atoms): 9,043 s on 32 vCPUs (AMD EPYC)."]}